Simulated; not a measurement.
{"property": "capture of carriers at a defect's level", "host": "monoclinic HfO₂", "formula": "HfO2", "space_group": "P2_1/c", "defect": "Si on a site of Hf next to an interstitial O", "symbol": "Si_Hf–O_i", "level": "(+2/+1)", "method": "Every value is calculated by DFT, and not measured, in our plane-wave PAW DFT code. Each is under its method's name: the screened hybrid HSE06; DD-r²SCAN, which is r²SCAN with a share of 1/ε∞ = 0.22 of unscreened exact exchange; the middle-range hybrid HISS; or plain r²SCAN, whose gap is too narrow. The cell has 144 sites, on r²SCAN's lattice, with one mean-value k-point and smooth cutoffs centred on 510 eV (HSE06 and HISS) and 540 eV (DD-r²SCAN and r²SCAN). Each charge's start came from a search of many sites, shapes and spins in r²SCAN and HSE06, on an earlier build. HSE06 relaxed those starts. To find two states that a downhill path joins, one charge's structure is then given the other charge and relaxed. Each method relaxed both states at those spins, and followed each along the line through the minima, with closed shells kept unpolarised. Lower electronic states were searched for at both minima's structures, and not at the other points. The points take a looser SCF tolerance than the default, which moved a test's energy by under 0.2 meV. Where the carrier leaves its orbital on the defect, the difference of the two curves is extended as a straight line. Levels have Kumagai and Oba's correction (Phys. Rev. B 89, 195205), and count from that method's own band edges. The ions beyond the cell are added, as a second vibration that a point charge displaces, to the relaxation energies, Huang–Rhys factors, light, barriers and cross-sections. Cross-sections follow Alkauskas, Yan and Van de Walle (Phys. Rev. B 90, 075202), on each method's anharmonic curves. All take HSE06's electron–phonon coupling with the bands within 26 meV of the edge, uncorrected for the cell's charge, and a point charge's Sommerfeld factor at HSE06's harmonic mean mass. That analysis is by our own code. There is no spin–orbit coupling, dispersion term, vibrational entropy or narrowing of the gap by vibrations.", "lab_check": {"result": "This kind missed most of the marks that were set before it was compared with measurements. Only its levels passed. The figures are HSE06's, mostly for Si, Ge and GaN, and no gate oxide or silicon nitride was checked.", "levels": "Passed in HSE06 and DD-r²SCAN, and missed in the other two. 55 of 57 were found, and missed by 0.13 eV on average (10% of the gap), and by up to 0.67. DD-r²SCAN's missed by 0.13, HISS's by 0.18 and r²SCAN's by 0.28. Differences within a host missed by 0.14 eV, which is 90% of their mean size, though those over 0.2 eV had the right sign in 93% of pairs. The only three in oxides (Ga₂O₃ and ZnO) were all about 0.4 eV too shallow (34 to 71% of their depth). HSE06's gaps of GaN and AlN are 8% too narrow, and the other hybrids' 5 to 16% too wide. Oxides' gaps may be further off.", "relaxation_energies": "Missed. 20 were too large by 0.17 eV on average (53% of the measured mean), as an offset and not a factor, and the other hybrids' were larger still. In GaN about 0.07 eV of that comes from how the measured ones are defined. Changes within a host were good to 28%, and those over 0.1 eV had the right sign in 96% of pairs. Ten phonon energies were 37% too low, largely as they leave out the ions beyond the cell.", "light": "Missed. All 16 energies were too low, by 0.45 eV on average (17%; DD-r²SCAN's missed by 12% and HISS's by 11%) and by up to 1.3 in ZnO, though changes over 0.2 eV within a host all had the right sign. Ten widths in GaN were within 11% on average, but their order was unreliable.", "cross_sections": "Missed badly. 30 of 44 got a value. The 16 that release under three times their relaxation energy were off by a median factor of 10, and by up to 10⁵. The other 14 were off by a median factor of about 6,000, and by up to 10¹⁰ or more, nearly all too low, as were all 7 at attractive centres.", "barriers": "Missed. The cross-sections' own had a value for only 11, which missed by 0.02 eV on average, or as much as their size. Of the 16 classical barriers on the curves, 8 were under 0.1 eV, and the rest were 0.12 to 2.3 eV. So a high barrier or a small cross-section here doesn't show that the real capture is slow."}, "known_error": "A random sample, of 69 levels of 25 defects, was repeated in HSE06 in a cell about twice as large, at one k-point. In gaps over 2 eV the levels moved by 0.3% of the gap on average, the relaxation energies by 1.5% of their mean and the barriers by 5% of theirs. In narrower gaps those were 1.3%, 7% and 27%, the last mostly in a few cases. Cross-sections typically moved under twofold, but at worst by over 10⁵ (in Ge). By the later, fuller set of those repeats, about one in nine distances between the minima, and one in seven Huang–Rhys factors, moved by 10% or more. Searching 26 crossings in all coordinates changed their barriers by about 20% of their mean, and lowered 5 by over 0.1 eV. In a small cell, VASP's HSE06 repeated 172 sums of the two relaxation energies to 0.3% of their mean in the wider gaps, and to 0.5% in the narrower. In one more it ended in another electronic state, and was 55% higher. A barrier that rests on an extended curve is rough. Searching 61 defects again, with three times the random moves, found a lower state at 7 of their 183 stable charges (4%).", "definitions": "Q is the mass-weighted distance along the straight line from the higher charge's minimum (x = 0) to the lower's (x = 1). A charge's relaxation energy is its energy at the other's structure above its own minimum. Its phonon energy is from the cell's curvature along Q about that minimum, and its Huang–Rhys factor counts the phonons in its relaxation. A barrier on the curves is the least classical energy at which the two states meet, with the carrier at its band's edge. Tunnelling or a crossing off the line can make a real activation energy far lower, and a repulsive centre's field adds to it. Marcus's is (released − λ)²/4λ, for the mean relaxation energy λ, where the two are within twofold. A capture is inverted if it releases more than the final charge's relaxation energy. Light's energies are vertical ones, between the level and that band's edge. They're given where they lie in the gap and both charges keep the carrier on the defect, and don't show that it glows. A width is at half height, for a Gaussian. It takes one vibration along the line for all those in the cell, and so is narrower than they would give wherever soft and stiff ones both take part. A cross-section is for direct capture by many phonons alone, into one final structure, and is the coefficient over √(3kT/m), with the density-of-states mass. It leaves out capture through excited or hydrogen-like states, other vibrations, Auger capture and light, so a real one can be far larger. The carrier is taken to be in its band, though many oxides trap holes by themselves. A host's atom between the sites, with an empty site beside it, has sometimes just swung aside by about 1 Å, with its bonds whole. A small v is a vacancy.", "notes_with_values_in_HSE06_unless_they_name_another_method": ["In this host HSE06 traps a hole with no defect, about 0.11 eV from its band's edge. So a defect binds one only by as much as its level is deeper than that.", "Some of these results are doubtful; see the notes after them."], "band_gap_eV": {"HSE06": 5.72, "DD-r²SCAN": 6.58, "HISS": 6.58, "r²SCAN": 4.59}, "level_above_valence_band_eV": {"HSE06": 1.95, "DD-r²SCAN": 2.24, "HISS": 2.57, "r²SCAN": 0.9}, "distance_between_the_minima_u½Å": {"HSE06": 5.06, "DD-r²SCAN": 5.33, "HISS": 5.28, "r²SCAN": 5.54}, "longest_move_of_an_atom_Å": {"HSE06": 0.7, "DD-r²SCAN": 0.81, "HISS": 0.82, "r²SCAN": 0.78}, "part_of_each_relaxation_energy_from_ions_beyond_the_cell_eV": 0.28, "states": [{"charge": 2, "net_spin_μB": 0, "structure_in_HSE06": "One Si lies 0.62 Å from a 7-fold site of Hf, with 5 O at 1.68 to 1.89 Å. One O lies between the sites, with 2 O at 1.41 to 1.42 Å and 1 Hf at 2.63 Å. Those two atoms are 2.52 Å apart.", "relaxation_is_a_rough_one_from_an_extended_curve_in": "r²SCAN", "relaxation_energy_eV": {"HSE06": 2.74, "DD-r²SCAN": 3.11, "HISS": 3.92, "r²SCAN": 1.85}, "phonon_energy_meV": {"HSE06": 37, "DD-r²SCAN": 40, "HISS": 49, "r²SCAN": 31}, "Huang_Rhys_factor": {"HSE06": 69.0, "DD-r²SCAN": 75.0, "HISS": 78.0, "r²SCAN": 54.0}}, {"charge": 1, "net_spin_μB": 1, "structure_in_HSE06": "One Si lies 0.35 Å from a 7-fold site of Hf, with 6 O at 1.76 to 1.90 Å. One O lies between the sites, with 1 O at 1.42 Å and 4 Hf at 2.48 to 2.89 Å. Those two atoms are 2.61 Å apart.", "relaxation_is_a_rough_one_from_an_extended_curve_in": "HISS", "relaxation_energy_eV": {"HSE06": 3.54, "DD-r²SCAN": 3.73, "HISS": 4.35, "r²SCAN": 3.22}, "phonon_energy_meV": {"HSE06": 36, "DD-r²SCAN": 35, "HISS": 36, "r²SCAN": 31}, "Huang_Rhys_factor": {"HSE06": 94.0, "DD-r²SCAN": 100.0, "HISS": 120.0, "r²SCAN": 97.0}}], "electron_capture": {"reaction": "Si_Hf–O_i(+2) + e⁻ → Si_Hf–O_i(+1)", "centre": "attractive", "energy_released_eV": {"HSE06": 3.77, "DD-r²SCAN": 4.34, "HISS": 4.01, "r²SCAN": 3.69}, "barrier_rests_on_an_extended_curve_in": "HSE06 and HISS", "barrier_on_the_curves_eV": {"HSE06": 0.02, "DD-r²SCAN": "not found, as the level stops moving", "HISS": 0.01}, "Marcus's_barrier_eV": {"HSE06": 0.03, "DD-r²SCAN": 0.06, "HISS": 0.0, "r²SCAN": 0.13}, "emitted_light_eV": {"HSE06": 0.24, "DD-r²SCAN": 0.61, "r²SCAN": 0.47}, "its_width_at_0_K_eV": {"DD-r²SCAN": 0.46}, "no_cross_section": "No usable electron–phonon coupling was obtained."}, "hole_capture": {"reaction": "Si_Hf–O_i(+1) + h⁺ → Si_Hf–O_i(+2)", "centre": "repulsive", "energy_released_eV": {"HSE06": 1.95, "DD-r²SCAN": 2.24, "HISS": 2.57, "r²SCAN": 0.9}, "Marcus's_barrier_eV": {"HSE06": 0.11, "DD-r²SCAN": 0.1, "HISS": 0.15, "r²SCAN": 0.26}, "absorbed_light_that_frees_the_carrier_eV": {"HSE06": 5.48, "DD-r²SCAN": 5.97, "r²SCAN": 4.12}, "no_cross_section": "No usable electron–phonon coupling was obtained."}, "agreement_between_methods": {"the_level_lies": {"in the gap's lower half": "HSE06, DD-r²SCAN, HISS and r²SCAN"}, "the_lower_barrier_on_the_curves_is": {"the electron's": "HSE06, HISS and r²SCAN"}, "the_electron's_capture_is": {"inverted": "HSE06, DD-r²SCAN and r²SCAN", "not inverted": "HISS"}, "the_hole's_capture_is": {"not inverted": "HSE06, DD-r²SCAN, HISS and r²SCAN"}, "range_of_λ_among_the_hybrids_as_percent_of_its_mean": 28}, "atoms_in_HSE06": {"orbital_that_takes_the_carrier": "By Löwdin's projections at x = 0.5 and one k-point, which can make like atoms differ, it has 44% on O2 (mostly p) and 37% on O1 (mostly p), and 1% on the half of the atoms that is furthest from the defect.", "bonds_and_near_distances_that_change_most_Å_from_+2_to_+1": ["O2–O1 1.408 → 2.077", "Hf5–O1 3.493 → 2.864", "O2–Si1 2.427 → 1.897", "Hf3–O1 2.993 → 2.475", "Hf4–O1 3.301 → 2.888", "Hf2–O2 2.256 → 2.448"], "columns": "atom | place at x = 0, in Å from the defect's middle | move to x = 1, in Å | moments at x = 0 and 1, in μB | Bader charges likewise", "nearest_atoms": ["O1 | 1.03 0.13 -0.72 | 0.55 -0.27 0.33 | 0.00 0.34 | -0.12 -0.47", "Si1 | -1.03 -0.13 0.72 | 0.18 0.16 -0.17 | 0.00 0.01 | 3.27 3.28", "O2 | 0.49 1.39 -0.41 | -0.35 -0.04 0.04 | 0.00 0.54 | -0.69 -1.10", "O3 | 0.73 -0.74 0.36 | 0.04 -0.20 0.10 | 0.00 0.01 | -0.81 -0.84", "O4 | -1.75 -1.39 1.56 | 0.09 0.08 -0.09 | 0.00 0.00 | -1.54 -1.50", "O5 | -2.21 1.06 1.04 | 0.06 0.04 -0.02 | 0.00 0.01 | -1.54 -1.52", "O6 | -1.52 -0.89 -0.78 | 0.07 0.00 -0.10 | 0.00 0.00 | -1.51 -1.50", "O7 | -0.13 0.61 2.06 | 0.08 0.05 -0.01 | 0.00 0.00 | -1.48 -1.47", "O8 | 1.48 -1.88 -2.11 | 0.03 -0.09 -0.08 | 0.00 0.00 | -1.34 -1.35", "O9 | 0.91 0.85 -3.13 | -0.04 -0.07 0.05 | 0.00 0.00 | -1.35 -1.35", "O10 | 3.29 1.21 -1.40 | -0.01 -0.02 0.01 | 0.00 0.00 | -1.40 -1.39", "Hf1 | 2.59 -0.28 -2.80 | -0.03 -0.02 0.04 | 0.00 0.00 | 2.79 2.78", "Hf2 | 2.26 2.77 -0.18 | -0.09 -0.06 0.03 | 0.00 0.00 | 2.76 2.78", "O11 | -1.94 1.45 -1.63 | -0.12 0.02 -0.04 | 0.00 0.02 | -1.34 -1.33", "Hf3 | 2.23 -2.57 -0.26 | -0.01 0.04 -0.01 | 0.00 0.01 | 2.77 2.78", "Hf4 | 1.75 -0.25 2.48 | 0.01 -0.02 0.01 | 0.00 0.00 | 2.77 2.77", "Hf5 | 4.39 0.14 0.23 | -0.03 -0.01 0.01 | 0.00 0.00 | 2.77 2.78"]}, "curves_in_HSE06": {"columns": "x | Q in u½Å | the cell's energy in eV above its own minimum, of Si_Hf–O_i(+2) | of Si_Hf–O_i(+1). Brackets mark a point that the curve leaves out, as one charge's electrons are changing their state there or before it, and a dash one that wasn't obtained.", "points": ["-0.84 | -4.26 | 2.545 | –", "-0.58 | -2.93 | 1.351 | –", "-0.37 | -1.86 | 0.586 | (4.114)", "-0.18 | -0.93 | 0.150 | (3.629)", "0.00 | 0.00 | 0.000 | (3.251)", "0.17 | 0.84 | 0.118 | (2.699)", "0.33 | 1.69 | 0.446 | 1.835", "0.50 | 2.53 | 0.925 | 1.027", "0.67 | 3.38 | 1.478 | 0.447", "0.83 | 4.22 | 2.015 | 0.110", "1.00 | 5.06 | 2.460 | 0.000", "1.19 | 6.02 | (2.828) | 0.137", "1.39 | 7.05 | (3.206) | 0.596", "1.61 | 8.13 | – | 1.375", "1.84 | 9.29 | – | 2.824"]}, "host_crystal": {"primitive_cell_Å": ["5.1136 0.0000 -0.0068", "0.0000 5.1816 0.0000", "-0.8647 0.0000 5.2237"], "supercell_matrix": [[-1, 2, -1], [1, 2, 1], [2, -1, -1]], "nearest_image_Å": 12.4, "means_over_directions_in_r²SCAN": {"optical_permittivity": 4.55, "static_permittivity": 17.6, "mean_longitudinal_optical_phonon_meV": 83}, "masses_of_one_band_and_valley_in_HSE06": {"electron": {"density_of_states": 1.6, "harmonic_mean": 1.3}, "hole": {"density_of_states": 3.1, "harmonic_mean": 2.7}}}, "notes_on_the_results": {"notes_with_values_in_HSE06_unless_they_name_another_method": ["At the other charge's structure Si_Hf–O_i(+2) has a lower electronic state than the one whose values are given: by 0.57 eV in HSE06 (net spin 2 μB), 1.00 eV in DD-r²SCAN (net spin 2 μB) and 1.36 eV in HISS (net spin 2 μB).", "This Si_Hf–O_i(+1) lies 1.39 eV above the lowest that was found at that charge, and so is metastable. The level between the two charges' lowest states is at 0.56 eV from the valence band's edge.", "In HSE06 the carrier changes its orbital on the defect between the minima. The curves keep to one orbital, so barriers beyond that change are less sure.", "In HSE06, DD-r²SCAN, HISS and r²SCAN an atom moves by over 0.6 Å, so one straight vibration describes the change only roughly.", "In DD-r²SCAN the level stops moving along the line before it reaches the conduction band. An excited state, which an extended curve may follow, or other motions could still take it there, so this doesn't show that electrons are captured slowly."]}, "run_times": ["HSE06 relaxation and search for lower electronic states in our DFT code, 4 runs (145 atoms): 31 to 46 s each on one H100.", "HSE06 in our DFT code: both charges' relaxations, the points of both curves, and the searches for lower electronic states (145 atoms): 294 s on one H100.", "HSE06 relaxation of the perfect supercell, and band edges in the primitive cell, in our DFT code (144 atoms): 19 s on one H200.", "HSE06 electron–phonon couplings with the band edges in our DFT code (145 atoms): 69 s on one H100.", "DD-r²SCAN in our DFT code: both charges' relaxations, the points of both curves, and the searches for lower electronic states (145 atoms): 415 s on one H100.", "DD-r²SCAN relaxation of the perfect supercell, and band edges in the primitive cell, in our DFT code (144 atoms): 17 s on one H200.", "HISS in our DFT code: both charges' relaxations, the points of both curves, and the searches for lower electronic states (145 atoms): 398 s on one H100.", "HISS relaxation of the perfect supercell, and band edges in the primitive cell, in our DFT code (144 atoms): 49 s on one H200.", "r²SCAN in our DFT code: both charges' relaxations, the points of both curves, and the searches for lower electronic states (145 atoms): 1,790 s on 32 vCPUs (AMD EPYC 9755).", "r²SCAN relaxation of the perfect supercell, and band edges in the primitive cell, in our DFT code (144 atoms): 20 s on 32 vCPUs (AMD EPYC)."]}